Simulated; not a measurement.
{"material": "amorphous La₅₇Hf₄₃ oxide", "family": "amorphous high-κ oxides", "design": {"base": "La", "second": "Hf", "second_percent": 43, "third": null, "third_percent": 0, "fourth": null, "fourth_percent": 0, "nitrogen": 0}, "nominal_atomic_percent": {"Hf": 15.84, "La": 20.99, "O": 63.17}, "method": "One cell of this glass, which learned potentials quenched from the melt and DFT then relaxed. One cell's values scatter about the glass's. Springs kept the hot anions from pairing. So fast a quench leaves more disorder than a real glass has, and the composition may really crystallise or unmix. VASP then calculated the cells in r²SCAN+rVV10 at one k-point, without spin. A learned potential proposes how the ions follow a strain or a field, and directions in which it slides are pinned. That can leave one cell's modulus a fifth too high. The moduli are Voigt's averages, an upper bound. Neighbours are counted within 1.32 times the cation's usual distance to its three nearest anions, and their means are over the cations. The mean bond length averages each kind of bond's median. The formation energy is from the elements' crystals and molecules, with no correction. The electrons' responses are plain r²SCAN's. The spectrum is of independent electrons on a finer mesh, with the empty bands raised by HSE06's shift. Tauc's line is fitted where α is 30,000 to 200,000 per cm, and no gap is given where it ends well below the cells' lowest transitions. The index is at 633 nm, from ε∞ in a finite field, with that spectrum's dispersion.", "check_against_measurements": {"summary": "Against measurements on dense films and bulk glasses of oxides and oxynitrides, this method's mean error, and its root-mean-square error in a change, were: density 1% low and 5% (45 cases); Young's modulus 18% low and 21% (29 cases); index 1% high and 3% (34 cases); dielectric constant κ 3% low and 37% (76 cases); Tauc gap 13% low and 23% (31 cases, and 1 with no value). Over amorphous materials of all sorts, they were 1% high and 2% for 50 bond lengths, and 1% high and 13% for 53 coordination numbers. No formation energy or thermal conductivity was compared.", "properties": {"density": {"bar": "met", "least_change_taken_as_resolved": "12%"}, "Young's modulus": {"bar": "missed, with an error in a change of 21% (23% among films), against a bar of 11% and 64% for predicting no change", "least_change_taken_as_resolved": "26%"}, "refractive index": {"bar": "missed, with an error in a change of 4.1% among films, against a bar of 3.5% and 19% for predicting no change", "least_change_taken_as_resolved": "7%"}, "dielectric constant κ": {"bar": "missed, with an error in a change of 37% (45% among films), against a bar of 15% and 90% for predicting no change", "least_change_taken_as_resolved": "57%"}, "Tauc gap": {"bar": "missed, with an error in a change of 23%, against a bar of 9% and 39% for predicting no change", "least_change_taken_as_resolved": "26%"}, "mean bond length": {"bar": "missed, with an error in a change of 2.7% among films, against a bar of 2% and 22% for predicting no change", "least_change_taken_as_resolved": "4%"}, "mean coordination number": {"bar": "missed, with an error in a change of 13% (15% among films), against a bar of 10% and 69% for predicting no change", "least_change_taken_as_resolved": "17%"}}}, "known_limit": "In the comparison with measurements, five of nine films with much La or Zr had a calculated κ of 1.6 to 1.8 times the measured one, though two of LaLuO₃ had a third too little. So a rise in κ that comes from adding either may not be real.", "atoms_in_the_cell": {"Hf": 16, "La": 22, "O": 65}, "density_g_per_cm3": 7.371, "youngs_modulus_gpa": 80.65, "mean_coordination": 6.5, "mean_bond_length_angstrom": 2.334, "formation_energy_ev_per_atom": -3.714, "bulk_modulus_gpa": 100.252, "shear_modulus_gpa": 29.522, "failures": [], "structure_from_the_learned_potential": {"cubic_cell_side_angstrom": 11.664, "positions_angstrom": {"Hf": [[9.0, 3.936, 3.457], [10.753, 1.643, 5.186], [1.167, 2.404, 10.332], [9.498, 10.131, 11.249], [5.419, 8.593, 3.931], [7.351, 9.851, 8.905], [9.677, 3.607, 11.043], [3.724, 4.737, 0.304], [11.487, 5.984, 5.329], [5.613, 4.634, 3.645], [9.877, 6.469, 0.38], [9.349, 0.849, 9.11], [6.694, 10.369, 1.281], [6.716, 2.536, 1.49], [1.249, 8.562, 7.418], [5.354, 0.474, 3.856]], "La": [[0.717, 8.37, 10.767], [8.019, 6.744, 5.469], [6.615, 4.111, 9.895], [10.37, 0.923, 1.795], [3.078, 6.285, 5.536], [4.492, 8.514, 11.134], [2.17, 7.491, 2.17], [2.224, 11.329, 0.907], [1.383, 0.332, 7.95], [0.373, 4.496, 1.947], [10.302, 8.871, 2.849], [7.664, 2.856, 6.692], [1.815, 5.293, 8.732], [1.954, 10.893, 4.267], [3.832, 2.773, 7.021], [6.714, 6.488, 1.164], [5.06, 0.879, 10.028], [9.506, 6.499, 8.782], [5.581, 6.846, 8.073], [8.254, 10.884, 5.355], [2.688, 2.41, 3.521], [4.468, 10.14, 6.991]], "O": [[10.986, 2.894, 3.386], [9.76, 4.567, 1.327], [5.31, 6.002, 10.763], [2.544, 9.158, 0.384], [7.844, 2.866, 11.54], [5.165, 3.15, 11.655], [10.007, 8.055, 10.744], [6.328, 6.72, 3.65], [4.661, 5.476, 1.983], [9.501, 3.233, 5.363], [0.562, 7.792, 5.652], [5.588, 7.902, 5.901], [5.291, 2.677, 3.066], [8.947, 8.704, 4.672], [3.932, 1.308, 5.151], [8.986, 2.928, 9.18], [8.801, 10.429, 1.547], [10.246, 0.05, 4.139], [9.572, 0.966, 6.883], [7.304, 4.398, 4.814], [11.382, 1.299, 9.305], [3.565, 7.934, 3.892], [7.797, 7.975, 8.238], [3.029, 7.789, 7.572], [2.419, 0.977, 10.679], [3.59, 0.353, 2.687], [0.977, 9.365, 2.929], [6.609, 10.305, 3.45], [9.379, 10.382, 9.154], [11.355, 10.158, 0.375], [1.832, 2.802, 8.421], [7.277, 0.324, 9.252], [5.616, 8.623, 1.689], [11.61, 6.946, 1.279], [10.886, 5.162, 10.479], [2.267, 4.045, 10.689], [7.439, 9.573, 11.096], [0.979, 1.307, 5.63], [8.477, 2.18, 2.546], [5.363, 9.151, 9.055], [6.803, 1.078, 5.161], [6.823, 10.38, 7.055], [1.28, 5.778, 3.759], [4.078, 4.305, 4.905], [0.341, 7.212, 8.657], [5.024, 10.77, 11.637], [2.748, 6.532, 11.648], [9.978, 5.711, 3.908], [1.99, 10.239, 6.464], [1.193, 5.083, 6.461], [8.771, 7.478, 1.64], [3.898, 5.154, 7.693], [4.454, 10.361, 4.689], [11.351, 2.677, 0.13], [2.557, 3.772, 1.671], [7.274, 5.24, 7.796], [9.962, 6.162, 6.608], [1.117, 9.843, 8.995], [3.775, 0.433, 8.147], [6.304, 0.6, 1.821], [9.492, 0.501, 11.129], [8.352, 5.54, 10.892], [0.988, 0.82, 2.486], [5.697, 2.637, 8.327], [7.204, 4.431, 2.241]]}}, "structure_relaxed_by_dft": {"cubic_cell_side_angstrom": 11.613, "positions_angstrom": {"Hf": [[8.971, 3.932, 3.427], [10.736, 1.653, 5.151], [1.157, 2.394, 10.295], [9.427, 10.088, 11.201], [5.386, 8.561, 3.918], [7.319, 9.794, 8.845], [9.634, 3.551, 10.989], [3.732, 4.73, 0.278], [11.43, 5.902, 5.293], [5.588, 4.631, 3.62], [9.834, 6.422, 0.384], [9.298, 0.836, 9.049], [6.643, 10.317, 1.286], [6.695, 2.527, 1.48], [1.213, 8.523, 7.394], [5.35, 0.506, 3.841]], "La": [[0.691, 8.362, 10.743], [7.977, 6.73, 5.464], [6.593, 4.083, 9.836], [10.353, 0.879, 1.78], [3.035, 6.262, 5.528], [4.449, 8.477, 11.067], [2.187, 7.419, 2.159], [2.302, 11.299, 0.905], [1.358, 0.337, 7.921], [0.388, 4.445, 1.895], [10.272, 8.821, 2.848], [7.654, 2.864, 6.663], [1.785, 5.287, 8.731], [1.949, 10.814, 4.239], [3.801, 2.776, 6.99], [6.677, 6.484, 1.156], [5.036, 0.872, 9.985], [9.467, 6.45, 8.745], [5.54, 6.805, 8.042], [8.241, 10.857, 5.318], [2.664, 2.415, 3.527], [4.433, 10.101, 6.954]], "O": [[10.966, 2.878, 3.369], [9.71, 4.521, 1.321], [5.295, 5.98, 10.732], [2.519, 9.118, 0.405], [7.797, 2.838, 11.469], [5.132, 3.14, 11.594], [9.945, 8.02, 10.706], [6.299, 6.693, 3.637], [4.599, 5.499, 1.98], [9.517, 3.266, 5.349], [0.579, 7.707, 5.632], [5.543, 7.852, 5.883], [5.279, 2.675, 3.049], [8.916, 8.686, 4.676], [3.938, 1.321, 5.14], [8.929, 2.925, 9.116], [8.734, 10.392, 1.542], [10.247, 0.028, 4.125], [9.56, 0.949, 6.838], [7.286, 4.377, 4.77], [11.311, 1.308, 9.275], [3.523, 7.931, 3.907], [7.781, 7.939, 8.154], [2.98, 7.731, 7.595], [2.419, 0.97, 10.61], [3.606, 0.376, 2.684], [0.973, 9.278, 2.926], [6.578, 10.268, 3.44], [9.344, 10.332, 9.1], [11.267, 10.143, 0.418], [1.808, 2.801, 8.401], [7.24, 0.315, 9.208], [5.547, 8.582, 1.699], [11.568, 6.899, 1.267], [10.863, 5.103, 10.441], [2.247, 4.03, 10.668], [7.37, 9.522, 11.042], [1.005, 1.318, 5.616], [8.446, 2.17, 2.533], [5.336, 9.114, 9.003], [6.813, 1.116, 5.117], [6.784, 10.349, 7.008], [1.29, 5.706, 3.742], [4.075, 4.302, 4.896], [0.304, 7.181, 8.636], [4.951, 10.725, 11.606], [2.72, 6.523, 11.516], [9.933, 5.716, 3.856], [1.954, 10.183, 6.437], [1.183, 5.003, 6.441], [8.723, 7.453, 1.615], [3.892, 5.129, 7.699], [4.435, 10.332, 4.666], [11.305, 2.633, 0.155], [2.576, 3.768, 1.668], [7.257, 5.214, 7.743], [9.92, 6.123, 6.574], [1.087, 9.812, 8.958], [3.75, 0.422, 8.115], [6.277, 0.6, 1.786], [9.428, 0.515, 11.072], [8.327, 5.495, 10.846], [1.012, 0.812, 2.479], [5.68, 2.619, 8.272], [7.166, 4.429, 2.205]]}}, "run_times": ["melt and quench on the learned potential PET-MAD-S 1.6, 5 runs (98 to 103 atoms): 5,199 to 12,194 s each on 4 vCPUs (AMD EPYC, Intel Xeon).", "r²SCAN+rVV10 relaxation in VASP, 6 runs (98 to 103 atoms): 651 to 2,847 s each on 16 vCPUs (AMD EPYC, Intel Xeon).", "r²SCAN response to a field in VASP, 4 runs (98 to 103 atoms): 1,911 to 3,703 s each on 16 vCPUs (AMD EPYC, Intel Xeon).", "r²SCAN+rVV10 force constants in VASP, 4 runs (98 to 103 atoms): 771 to 2,779 s each on 16 vCPUs (AMD EPYC, Intel Xeon).", "r²SCAN+rVV10 elastic constants in VASP, 6 runs (98 to 103 atoms): 1,272 to 3,362 s each on 16 vCPUs (AMD EPYC, Intel Xeon).", "HSE06 levels in VASP, 4 runs (98 to 103 atoms): 362 to 660 s each on 16 vCPUs (AMD EPYC, Intel Xeon).", "r²SCAN optical spectrum in VASP, 4 runs (98 to 103 atoms): 865 to 1,078 s each on 16 vCPUs (AMD EPYC, Intel Xeon).", "r²SCAN response to a field in VASP (again, by damped steps, as the Born charges had missed their sum rule) (98 atoms): 1,827 s on 16 vCPUs (Intel Xeon).", "melt and quench on the learned potential PET-MAD-S 1.6 (with VASP's single points, to correct its pressure) (103 atoms): 8,940 s on 4 vCPUs (Intel Xeon)."]}